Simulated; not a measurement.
{"formula": "CaPtSi2", "space_group": "Cmcm", "property": "plasma frequency and Fermi velocity", "method": {"name": "r²SCAN", "program": "The DFT code and BoltzTraP2 26.3.1", "known_error": "In our tests on 28 metals, its plasma frequencies missed the measured ones by 13% in the median and were mostly too high, most of all in the magnets Fe and FeSn, at 1.7 and 2.6 times the measured."}, "notes": ["BoltzTraP2 interpolated the bands from 1640 irreducible k-points. The sums over the Fermi surface are at 300 K, without spin–orbit coupling. The plasma frequency is Drude's, unscreened. All electrons are taken to have one mean free path λ, which isn't calculated. Correlations that make electrons heavier are left out."], "values": {"plasma_frequency_eV": 4.97, "rms_fermi_velocity_1e5_m_per_s": 6.78, "resistivity_times_mean_free_path_1e-16_ohm_m2": 14.8, "lowest_plasma_frequency_eV": 3.42, "highest_plasma_frequency_eV": 5.84, "resistivity_times_mean_free_path_along_best_axis_1e-16_ohm_m2": 10.5, "resistivity_times_mean_free_path_along_worst_axis_1e-16_ohm_m2": 28.4}, "structure": {"cell": {"a": 4.267, "b": 17.409, "c": 4.01}, "sites": [["Ca", "4c", 0, 0.1045, 0.25], ["Pt", "4c", 0, 0.3241, 0.25], ["Si", "4c", 0, 0.4618, 0.25], ["Si", "4c", 0, 0.7527, 0.25]], "relaxed_in": "r²SCAN", "starting_structure": "a calculated one from the Open Quantum Materials Database"}, "ground_state": {"method": "r²SCAN", "program": "dft", "energy_above_hull_meV_per_atom": 10, "magnetic_order": "none"}, "notes_on_the_results": {"notes": ["The plasma frequency is 5.84 eV along c, 5.33 along a and 3.42 along b, with a root mean square of 4.97. On their own k-mesh, these sums have 0.38 states per eV and atom at the Fermi level.", "The resistivity times λ is 10.5 × 10⁻¹⁶ Ω m² along c, 13.9 along a and 28.4 along b, with a harmonic mean of 14.8."]}, "run_times": {"this_property": ["r²SCAN single point with band energies (8 atoms, 270 k-points, bands at 102 k-points): 25 s on 4 vCPUs (AMD EPYC).", "r²SCAN single point with band energies, 6 runs (8 atoms, 270 k-points): from 11 s (bands at 238 k-points) to 27 s (bands at 1,640 k-points) on 16 vCPUs (AMD EPYC), summing to 88 s.", "BoltzTraP2, band interpolation and Boltzmann transport, 4 runs (8 atoms, 5 bands): from 6 s (102 irreducible k-points) to 15 s (1,640 irreducible k-points) on 4 vCPUs (AMD EPYC), summing to 35 s.", "Together these used 27 vCPU-minutes."]}}